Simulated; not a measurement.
{"step": "the O vacancy + H₂ → 2 H on its cations", "site": "a vacancy of O", "place": "5.1 Å into the amorphous Al₂O₃ from interface 1, orthorhombic Hf₀.₅Zr₀.₅O₂(100) under amorphous Al₂O₃", "stack": "orthorhombic Hf₀.₅Zr₀.₅O₂(100) on amorphous Al₂O₃", "series": ["the reactions of one O vacancy (at O243, a vacancy of O) in a stack of orthorhombic Hf₀.₅Zr₀.₅O₂(100) on amorphous Al₂O₃, by the reagent", "the step the O vacancy + H₂ → 2 H on its cations, at the O vacancy of amorphous Al₂O₃ in a stack of orthorhombic Hf₀.₅Zr₀.₅O₂(100) on amorphous Al₂O₃, by its depth at interface 1, orthorhombic Hf₀.₅Zr₀.₅O₂(100) under amorphous Al₂O₃"], "model": "The clean cell has 285 atoms and is 11.3 × 11.3 Å in the plane. It repeats 13 Å of orthorhombic Hf₀.₅Zr₀.₅O₂ and 11 Å of amorphous Al₂O₃, with no vacuum. The periodic stack has 13 Å of orthorhombic Hf₀.₅Zr₀.₅O₂(100), at its own lattice, and 11 Å of amorphous Al₂O₃, with two abrupt interfaces and no hydrogen. The crystal's longest axis is normal to the interfaces, so it is polarised along them, and not across them. The glass was melted and quenched between the crystal's faces, with springs to keep the crystal whole, on the learned potential NEP89, and then annealed on the learned potential PET-MAD, while a restraint kept the layers from polarising along the normal. This one was chosen from 8 that r²SCAN relaxed, by their energies, gaps, built-in fields and odd coordinations. It was made with Hf, of which Zr then replaced half, in an ordered pattern. r²SCAN aged it by keeping whichever of 322 local disturbances lowered it, and relaxed its atoms and its period. The disorder of so small a cell leaves a built-in field of about 0.3 V/nm in the orthorhombic Hf₀.₅Zr₀.₅O₂, in r²SCAN. It is one model of many possible local structures.", "method": "Plane-wave PAW DFT in our DFT code, with waves that fade out about a cutoff of 510 eV and end at 561, the one k-point (¼, ¼, ¼) and 0.01 eV of Gaussian smearing. A model of springs sketched routes for this step, with its possible partners and the sides from which they meet. PET-MAD and another learned potential followed those, and proposed 4 routes. The meta-GGA r²SCAN took a single point at each one's top, and relaxed the ends of the lowest 3, with all atoms free in a fixed lattice. It ran a climbing-image nudged elastic band of five inner images on 3 of them, and the one with about the lowest top is given, with a preference for the named bonds and for low ends. That path dipped under an end, so it was run again from the dip. The values in the screened hybrid HSE06, the double range-separated hybrid HISS, r²SCAN+rVV10 and the GGA RPBE are single points on r²SCAN's structures. The periodic images of each stage's fitted dipole are removed by this study's own model of layered dielectrics. Every functional's start, top and end were solved with a search for lower electronic states. This is one step at one site of one model, and another mechanism can be lower. The energies have no vibrations, tunnelling or temperature.", "known_errors": "Against 10 measured activation energies of H₂'s reaction with dangling bonds and of the H's loss, with zero-point terms, HSE06 was 0.35 eV off on average (16% of their size). That missed our marks, but beat predicting no change between like cases. The others' mean misses were: HISS 0.36 eV (17%), r²SCAN 0.39 eV (18%). At the Si and Ge of a channel, its barriers counted from H₂ in the gas were on average 0.33 eV too low (21%), and its energies to free an H atom 0.48 eV too high (18%). Some of the measured barriers count from H₂ dissolved in the oxide, which could move that first error by 0.1 eV (6%) either way. Those are all in Si, SiGe, SiC or SiO₂, and no other material's, passivant's or step's energy was checked. In 162 cases drawn at random, a wider search from another seed found a top over 0.1 eV lower in r²SCAN for 11, by up to 1.05 eV (65% of its barrier). In 124 cases, VASP's r²SCAN barrier on the same structures differed by 0.01 eV on average (0.9%). A site alone was relaxed once from the clean stack's structure, with no search for lower forms. ", "notes": ["In r²SCAN an atom over 5 Å away moves by over 0.4 Å between the ends, so the energies may include a change in the stack itself.", "The hybrids' values are single points on r²SCAN's path.", "In HSE06, HISS, r²SCAN, r²SCAN+rVV10 and RPBE the start has two electrons in the stack's own bands, or on atoms further from the site. Its energy then may depend on this thin cell, so no barrier or reaction energy uses it.", "In HSE06, HISS, r²SCAN, r²SCAN+rVV10 and RPBE the top has an electron in the stack's own bands, or on atoms further from the site. Its energy then may depend on this thin cell, so no barrier or reaction energy uses it."], "conventions": "The reaction energy is the end's less the start's. Each is this route's own local minimum, with the reactants or the products side by side, and their lowest form can lie well under it. Atoms keep their numbers in the clean stack, but for added ones and the site's own H, which follow those, and z runs across the layers. Each near atom is given in one periodic image, so a bond may cross the cell's edge. An IAO charge is an atom's charge in our DFT code's intrinsic atomic orbitals.", "bonds_in_r²SCAN": {"broken": ["Hf48–O96", "O131–Al165", "O133–Al163", "O145–Al192", "O149–Al157", "Al172–O274", "Al185–O230", "Al195–O217", "H286–H287"], "formed": ["O149–Al180", "Al151–O230", "Al152–O285", "Al166–O275", "Al171–H287", "Al172–O217", "Al177–O267", "Al185–H287", "Al188–O265", "Al204–O244"]}, "eV over the neutral site alone and H₂ in the gas": {"end": {"HSE06": -1.01, "HISS": -1.22, "r²SCAN": -1.16, "r²SCAN+rVV10": -1.25, "RPBE": -0.61}}, "paths": {"r²SCAN": {"note": "These energies are of the electronic state that the band followed. With the atoms unmoved, the search for lower states lowered the top by 0.39 eV. Only the start, top and end were searched.", "distance_along_it_angstrom": [0.0, 1.88, 3.82, 5.36, 7.24, 9.13, 11.38], "uncorrected_energy_eV": [0.0], "lengths_angstrom": {"Hf48–O96": [2.44, 2.54, 2.56, 2.53, 3.05, 3.23, 3.28], "O131–Al165": [1.92, 1.95, 1.95, 2.21, 2.76, 2.78, 2.86], "O133–Al163": [2.16, 2.28, 2.36, 2.24, 2.3, 2.39, 2.56], "O145–Al192": [1.95, 2.0, 1.97, 2.72, 2.91, 2.98, 2.99], "O149–Al157": [2.03, 2.11, 2.12, 2.49, 2.77, 2.78, 2.87], "O149–Al180": [2.89, 2.82, 2.82, 2.39, 2.1, 2.14, 2.16], "Al151–O230": [2.95, 2.11, 1.99, 1.95, 1.92, 1.98, 1.9], "Al152–O285": [2.87, 2.54, 2.48, 2.1, 2.09, 2.11, 2.05], "Al152–H286": [2.06, 2.03, 2.05, 2.11, 2.34, 2.33, 1.77], "Al166–O275": [2.89, 2.09, 2.03, 2.04, 2.03, 2.02, 2.04], "Al171–H287": [3.79, 3.58, 3.43, 3.33, 3.39, 3.2, 1.75], "Al172–O217": [3.26, 3.15, 3.03, 1.86, 1.84, 1.88, 1.84], "Al172–O274": [1.8, 1.82, 1.83, 2.71, 2.91, 3.15, 2.97], "Al177–O267": [2.74, 2.57, 2.45, 2.47, 2.45, 2.47, 2.26], "Al185–O230": [1.81, 2.86, 3.32, 3.35, 3.32, 2.71, 3.18], "Al185–H287": [2.45, 2.85, 2.93, 2.8, 2.82, 2.57, 1.63], "Al188–O265": [2.46, 2.08, 2.04, 1.93, 1.89, 1.88, 1.9], "Al195–O217": [2.0, 2.02, 2.01, 2.67, 2.65, 2.63, 2.71], "Al201–H286": [3.22, 3.05, 2.55, 2.5, 2.66, 1.9, 2.01], "Al204–O244": [3.64, 3.39, 2.0, 1.99, 1.97, 1.88, 2.07], "H286–H287": [0.76, 0.76, 0.75, 0.75, 0.78, 2.34, 2.19]}}}, "hydrogen's_vibrations_in_r²SCAN": {"moving_atoms_with_all_others_held": ["H286", "H287"], "harmonic_modes_per_cm": {"start": [309, 474, 763, 794, 974, 4135], "top": [294, 505, 540, 644, 753, 3544], "end": [758, 862, 1052, 1163, 1369, 1908]}, "note": "The top's unstable mode needs atoms that are held here, so it isn't among these, and the top's zero-point term keeps a mode too many.", "zero_point_energy_to_add_eV": {"barrier": {"H": -0.073, "D": -0.051}, "reverse_barrier": {"H": -0.052, "D": -0.037}, "reaction_energy": {"H": -0.021, "D": -0.015}}}, "electrons_in_HSE06": {"gap of orthorhombic Hf₀.₅Zr₀.₅O₂, eV": 5.57, "start": {"iao_charges": {"H286": 0.05, "H287": 0.04, "Al185": 1.34, "Al201": 1.33, "Al152": 1.34}}, "top": {"iao_charges": {"H286": -0.01, "H287": -0.08, "Al185": 1.36, "Al201": 1.26, "Al152": 1.1}, "hirshfeld_spins": {"Zr44": 0.38, "Hf40": 0.22, "Al152": 0.22, "H286": 0.1}}, "end": {"iao_charges": {"H286": -0.28, "H287": -0.26, "Al185": 1.25, "Al201": 1.27, "Al152": 1.17}, "localised orbitals over the valence edge of orthorhombic Hf₀.₅Zr₀.₅O₂": [{"eV": 0.33, "spin": "both", "filling": 1.0, "largest_shares": {"H286": 0.18, "H287": 0.14, "O224": 0.1, "O210": 0.04}}]}}, "ends_in_r²SCAN": {"start": [{"atom": "H286", "bonds_angstrom": {"H287": 0.756}}, {"atom": "H287", "bonds_angstrom": {"H286": 0.756}}, {"atom": "Al185", "bonds_angstrom": {"O244": 1.667, "O234": 1.773, "O241": 1.785, "O230": 1.809}, "bond_angles_degrees": [97.8, 99.7, 105.7, 110.8, 113.4, 126.9]}, {"atom": "Al201", "bonds_angstrom": {"O244": 1.678, "O150": 1.783, "O250": 1.795, "O242": 1.799}, "bond_angles_degrees": [93.7, 100.8, 102.8, 109.8, 122.4, 125.7]}, {"atom": "Al152", "bonds_angstrom": {"O228": 1.757, "O231": 1.834, "O212": 1.855, "O230": 1.876}, "bond_angles_degrees": [84.7, 91.8, 106.3, 106.9, 109.0, 153.4]}], "end": [{"atom": "H286", "bonds_angstrom": {"Al152": 1.766}}, {"atom": "H287", "bonds_angstrom": {"Al185": 1.63, "Al171": 1.749}, "bond_angles_degrees": [130.7]}, {"atom": "Al185", "bonds_angstrom": {"H287": 1.63, "O244": 1.758, "O234": 1.768, "O241": 1.78}, "bond_angles_degrees": [84.0, 99.3, 104.4, 110.7, 129.9, 130.5]}, {"atom": "Al201", "bonds_angstrom": {"O244": 1.752, "O150": 1.798, "O242": 1.826, "O250": 1.862}, "bond_angles_degrees": [84.8, 89.8, 99.2, 118.2, 120.6, 137.2]}, {"atom": "Al152", "bonds_angstrom": {"H286": 1.766, "O231": 1.874, "O230": 1.88, "O212": 1.888, "O285": 2.045, "O228": 2.067}}]}, "near_atoms_in_r²SCAN_angstrom": {"start": {"H287": [-0.77, 0.49, 0.29], "H286": [-1.02, 0.76, -0.37], "O241": [1.21, -1.92, 0.36], "Al172": [-1.35, -0.35, -2.82], "O223": [0.37, -0.75, -2.56], "O242": [0.74, 2.25, 0.91], "O228": [-2.54, -0.5, -1.54], "Al196": [1.15, -2.12, -1.54], "O146": [1.57, 1.45, -1.55], "O217": [-1.44, 2.55, -1.33], "Al185": [-0.13, -1.56, 1.48], "O244": [-0.07, -0.01, 2.1], "O230": [-1.72, -1.69, 0.64], "Al152": [-2.77, -0.2, 0.18], "Al197": [-0.19, 3.18, -0.29], "Al201": [0.2, 1.6, 2.5], "O236": [-0.33, -3.2, -1.45], "Al187": [2.85, -1.29, 0.8], "Al171": [-1.82, -3.06, -0.53], "Al188": [2.03, 0.21, -2.79], "O234": [-0.52, -2.41, 2.99], "O212": [-3.28, 1.58, 0.34], "O150": [-1.29, 2.05, 3.36], "Al151": [-2.14, -1.81, 3.56], "O226": [3.06, -1.51, 2.64], "O285": [-3.07, -0.28, 3.04], "Al192": [-3.82, -1.72, -2.65], "Al204": [3.43, 0.35, 3.06], "Al195": [-2.84, 3.31, -0.13], "O231": [-4.52, -0.56, 0.56], "O250": [1.22, 1.69, 3.97], "O274": [-2.53, -1.23, -3.85], "O284": [0.76, 4.05, 2.94], "Al179": [-5.03, 1.19, 0.12], "O265": [4.23, 0.97, -3.6], "Al183": [-0.87, 3.79, 3.78], "Al160": [2.23, 3.27, 3.9], "Al184": [-5.33, -2.12, 1.04], "Al165": [-3.48, -4.51, -2.77], "O267": [-4.71, -3.7, 0.92], "Al180": [-5.44, 0.63, -2.89], "O145": [-4.17, -3.19, -3.87], "O275": [-0.19, 3.77, 5.36], "Al157": [-4.94, 4.65, -2.19], "Al177": [-4.95, -3.58, 3.65], "O149": [5.43, 3.42, -3.5], "Al166": [-2.43, 2.53, 6.7], "O131": [-4.61, 5.65, -3.71], "Hf48": [5.43, -4.15, -4.91], "Al163": [-3.83, -4.48, 6.61], "O96": [3.82, -4.67, -6.66], "O133": [-2.23, -4.81, 8.03]}, "top, those over 0.1 Å from the start": {"H287": [0.0, 0.0, 0.0], "H286": [-0.53, 0.19, 0.53], "O241": [1.41, -1.85, 0.36], "Al172": [-1.03, 0.39, -2.11], "O223": [0.43, -0.58, -2.37], "O242": [0.85, 2.2, 0.96], "O228": [-2.34, -0.33, -1.12], "Al196": [1.08, -2.02, -1.48], "O146": [1.71, 1.48, -1.57], "O217": [-1.17, 2.09, -1.41], "Al185": [1.1, -1.55, 2.08], "O244": [1.28, 0.09, 2.61], "O230": [-2.07, -1.71, 1.14], "Al152": [-2.85, -0.07, 0.76], "Al197": [-0.17, 3.01, -0.28], "Al201": [0.4, 1.59, 2.6], "O236": [-0.38, -3.06, -1.27], "Al187": [3.09, -1.23, 0.36], "Al171": [-1.8, -2.87, -0.21], "Al188": [2.23, 0.24, -2.85], "O234": [-0.21, -2.32, 2.93], "O212": [-3.39, 1.7, 0.46], "O150": [-1.24, 1.91, 3.21], "Al151": [-2.04, -1.82, 3.05], "O226": [2.95, -1.68, 2.47], "O285": [-3.18, -0.1, 2.81], "Al192": [-3.52, -1.21, -2.16], "Al204": [3.2, 0.35, 2.94], "Al195": [-2.96, 3.36, 0.08], "O231": [-4.63, -0.48, 0.58], "O250": [1.08, 1.97, 4.23], "O274": [-2.81, -1.23, -3.75], "O284": [0.69, 4.13, 3.1], "Al179": [-5.13, 1.22, 0.1], "O265": [3.94, 0.77, -3.45], "Al183": [-0.96, 3.66, 3.81], "Al165": [-3.3, -4.19, -2.5], "O267": [-4.71, -3.72, 1.12], "Al180": [-5.56, 0.9, -3.0], "O145": [-4.13, -3.49, -3.86], "O275": [-0.83, 3.6, 5.55], "Al157": [-4.71, 4.74, -2.04], "Al177": [-4.87, -3.56, 3.56], "O149": [5.34, 2.86, -3.63], "Al166": [-2.29, 2.62, 6.56], "O131": [-4.98, 5.34, -3.65], "Hf48": [5.46, -4.21, -4.72], "Al163": [-3.88, -4.46, 6.52], "O96": [3.47, -4.9, -6.92]}, "end, those over 0.1 Å from the start": {"H287": [-0.56, -1.48, 0.36], "H286": [-1.14, 0.38, 1.38], "O241": [1.66, -2.04, 0.35], "Al172": [-0.94, 0.42, -2.07], "O223": [0.51, -0.59, -2.29], "O242": [0.82, 2.13, 0.93], "O228": [-2.25, -0.29, -1.08], "Al196": [1.2, -2.05, -1.44], "O146": [1.76, 1.5, -1.57], "O217": [-1.12, 2.13, -1.43], "Al185": [0.51, -1.45, 1.58], "O244": [1.19, -0.09, 2.46], "O230": [-2.62, -1.8, 1.22], "Al152": [-2.8, 0.04, 0.89], "Al197": [-0.14, 3.04, -0.25], "Al201": [0.22, 1.36, 2.48], "O236": [-0.31, -3.12, -1.31], "Al187": [3.26, -1.33, 0.63], "Al171": [-1.69, -2.71, -0.14], "Al188": [2.3, 0.21, -2.79], "O234": [-0.42, -2.34, 2.79], "O212": [-3.36, 1.8, 0.47], "O150": [-1.3, 1.93, 3.25], "Al151": [-2.21, -1.85, 3.08], "O226": [3.27, -1.59, 2.49], "O285": [-3.26, 0.01, 2.88], "Al192": [-3.44, -1.15, -2.11], "Al204": [3.18, 0.27, 2.9], "Al195": [-2.93, 3.45, 0.1], "O231": [-4.61, -0.34, 0.57], "O250": [1.03, 1.88, 4.08], "O274": [-2.79, -1.21, -3.74], "O284": [0.68, 4.18, 3.1], "Al179": [-5.09, 1.31, 0.1], "O265": [3.99, 0.78, -3.45], "Al183": [-0.95, 3.65, 3.78], "Al184": [-5.0, -2.05, 1.05], "Al165": [-3.18, -4.15, -2.43], "O267": [-4.74, -3.78, 1.24], "Al180": [-5.52, 0.89, -2.99], "O145": [-4.01, -3.52, -3.84], "O275": [-0.83, 3.57, 5.53], "Al157": [-4.68, 4.81, -1.98], "Al177": [-4.91, -3.58, 3.49], "O149": [5.36, 2.88, -3.7], "Al166": [-2.32, 2.63, 6.55], "O131": [-4.96, 5.35, -3.63], "Hf48": [5.56, -4.18, -4.65], "Al163": [-4.01, -4.45, 6.42], "O96": [3.35, -4.99, -6.94], "O133": [-2.12, -4.78, 8.12]}}, "other_routes_in_r²SCAN": ["Its top lies 0.40 eV over the given one's.", "Its top lies 0.05 eV over the given one's."], "run_times": ["r²SCAN relaxation in our DFT code (285 atoms): 179 s on 16 vCPUs (AMD EPYC).", "r²SCAN single point with a search for lower states in our DFT code, 2 runs (284 to 285 atoms): 318 to 1,607 s each on 16 vCPUs (AMD EPYC, Intel Xeon).", "sketches of the reaction's routes from a model of springs: 4 s on 2 vCPUs (AMD EPYC).", "searches for saddles and their ends with a learned potential, and not DFT (286 atoms): 64 s on one shared H100.", "r²SCAN single point in our DFT code, 4 runs (286 atoms): 67 to 488 s each on 16 vCPUs (AMD EPYC, Intel Xeon).", "r²SCAN relaxation of a reaction's end in our DFT code, 8 runs (286 atoms): 174 to 800 s each on 16 vCPUs (AMD EPYC, Intel Xeon, Intel Xeon 6975P-C).", "search of the reaction's routes with the learned potential PET-MAD (286 atoms): 1,339 s on 16 vCPUs (AMD EPYC).", "r²SCAN elastic band in our DFT code, 3 runs (286 atoms): 5,008 to 8,488 s each on 16 vCPUs (AMD EPYC, AMD EPYC 9755).", "r²SCAN relaxation of a reaction's end in our DFT code, 3 runs (284 to 286 atoms): 12 to 15 s each on one H100.", "r²SCAN elastic band in our DFT code (286 atoms): 125 s on one H100.", "r²SCAN single point with a search for lower states in our DFT code, 3 runs (286 atoms): 16 to 64 s each on one H100.", "HSE06 single point with a search for lower states in our DFT code, 5 runs (284 to 286 atoms): 52 to 78 s each on one H100.", "HISS single point with a search for lower states in our DFT code, 5 runs (284 to 286 atoms): 70 to 93 s each on one H100.", "RPBE single point with a search for lower states in our DFT code, 4 runs (284 to 286 atoms): 12 to 25 s each on one H100.", "RPBE single point with a search for lower states in our DFT code (285 atoms): 220 s on 16 vCPUs (Intel Xeon).", "r²SCAN+rVV10 single point with a search for lower states in our DFT code, 4 runs (284 to 286 atoms): 13 to 48 s each on one H100.", "r²SCAN+rVV10 single point with a search for lower states in our DFT code (285 atoms): 176 s on 16 vCPUs (AMD EPYC).", "r²SCAN displacements of hydrogen in our DFT code, 3 runs (286 atoms): 731 to 2,153 s each on 16 vCPUs (Intel Xeon)."]}